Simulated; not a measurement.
{"formula": "RhI2Cl", "space_group": "C2/m", "property": "refractive index and optical absorption", "method": {"name": "r²SCAN+rVV10 by independent particles, moved to HSE06's gap, without excitons, local fields, phonons or spin–orbit coupling", "program": "dft", "known_error": "In our tests on 54 crystals with direct gaps over 1.2 eV, it missed the refractive index measured below the gap by 3% on average, while Abbe numbers were about a quarter too high, and absorption near the edge was often only half the measured."}, "notes": ["Local fields would lower the index and the absorption most for light polarised perpendicular to its layers. In our tests on four layered semiconductors, that index less the one within the layers was 0.2 to 0.6 too high, so a large birefringence may be half the real one, and a small one many times too small or of the wrong sign. If p, d or f levels of I form a band edge, spin–orbit coupling mixes them, which can brighten a weak or forbidden transition, though not one that parity forbids, and can shrink the spread between polarisations.", "The onsets share the error of HSE06's gap. In our tests on 13 compounds of Ru, Rh or Os without moments, to which it gave under 2.3 eV, HSE06's gap was always wider than the measured one, by 0.35 eV on average.", "Coordinates of k are in the reciprocal axes of the conventional cell."], "caution": "The crystal's structure or ground state is in some doubt; see the notes after the results.", "values": {"refractive_index_at_long_wavelengths": 2.63, "electronic_permittivity": 6.92, "refractive_index_at_589_nm": 3.04, "refractive_index_at_589_nm_by_polarisation": {"at 42° from c": 2.71, "along b": 3.04, "at 24° from a": 3.36}, "birefringence_at_long_wavelengths": 0.413, "birefringence_at_589_nm": 0.65, "abbe_number": null, "onset_of_direct_absorption_at_1_per_μm_eV": 2.29, "onset_above_band_gap_eV": 0.47, "onset_of_direct_absorption_at_10_per_μm_eV": 2.59, "direct_absorption_at_589_nm_per_μm": 0, "efficiency_of_an_ideal_solar_cell_0.5_μm_thick_by_direct_absorption_percent": 12.4}, "structure": {"cell": {"a": 6.677, "b": 11.107, "c": 6.715, "beta": 108.03}, "sites": [["Rh", "4g", 0, 0.1604, 0], ["I", "8j", 0.2431, 0.3259, 0.2334], ["Cl", "4i", 0.2001, 0, 0.211]], "relaxed_in": "r²SCAN+rVV10", "starting_structure": "a calculated one, made by putting other elements into a structure from the Materials Project or the Crystallography Open Database and relaxing it with the learned potential PET-OMat"}, "ground_state": {"method": "r²SCAN+rVV10", "program": "dft", "energy_above_hull_meV_per_atom": 13, "magnetic_order": "none"}, "notes_on_the_results": {"notes": ["Every transition is moved up by 0.95 eV, which makes the least direct gap 2.13 eV, as in HSE06. The band gap in HSE06 is 1.82 eV, and without phonons nothing is absorbed between the two.", "The transition across r²SCAN+rVV10's least direct gap, at the zone-boundary point k = (0, 1, 0.5), is forbidden or nearly so: its Kane energy 2|p|²/m is under 0.01 eV. The first transition at that point whose mean Kane energy is 1 eV or more lies 1.33 eV higher.", "Some polarisation reaches 1 per μm at 2.25 eV, and at 2.47 eV all of them do, a spread of 0.23 eV. The first polarisation lies along b and the last nearly perpendicular to the ab plane, 90° apart.", "Up to 9 eV, the mean ε₂, smoothed by 0.1 eV, has peaks of 11 at 3.3 eV and 3.2 at 6.5 eV.", "The mean index rises by 0.6746 from 656 to 486 nm, for an Abbe number of 3.0, which doesn't count, since the crystal absorbs at or near those wavelengths.", "Sunlight (AM1.5G) offers 19.1 mA/cm² above the band gap of 1.82 eV, of which a film 500 nm thick on a mirror, with no reflection at its front, absorbs 9.0 by direct transitions. With only the radiative loss of a perfect absorber with that gap, a film's efficiency would be 12.4%. With so indirect a gap a real film also absorbs with a phonon's help, as silicon does, and could be far more efficient.", "The remaining notes are on the crystal's structure and ground state.", "In our tests on compounds of Rh, Ir, Pd, Pt or Au with oxygen or a halogen, so narrow a gap in r²SCAN+rVV10 was typically 45 to 65% narrower than HSE06's, which may itself be too wide."]}, "run_times": {"this_property": ["HSE06 single point with band energies (8 atoms, 64 k-points, bands at 4 k-points): 44 s on 16 vCPUs (Intel Xeon).", "r²SCAN+rVV10 single point with independent-particle optics (8 atoms, 84 k-points, 111 bands, k·p interpolation between the k-points): 82 s on 4 vCPUs (Intel Xeon).", "r²SCAN+rVV10 single point with independent-particle optics (8 atoms, 84 k-points, 1 k-point for the optics, 24 empty bands): 34 s on 4 vCPUs (Intel Xeon).", "Together these used 19 vCPU-minutes."]}}